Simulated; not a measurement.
{"material": "amorphous SiO₂/largely crystalline HfO₂ with an oxide layer of 50% Al and 50% Ta, at 10.9×10¹⁴ cations/cm²", "family": "thinner and thicker dipole layers between amorphous silica and largely crystalline hafnia", "design": {"dopant": "Ta", "codopant": "Al", "share": 50, "cations": 12}, "added_cations_1e14_per_cm2": {"Al": 5.44, "Ta": 5.44}, "method": "Learned potentials made this structure. NEP89 quenched the two films, and PET-MAD relaxed them, and then, with every mass set to 25 u, melted the middle of the stack at 5000 K, held it at 3200 K for 4.5 ps, cooled it to 1400 K in 9 ps and then to 100 K, and relaxed it. r²SCAN at 500 eV (PAW, Γ point, dipole correction) then relaxed it for up to 12 steps, towards 0.12 eV/Å. Atoms tagged 0 stayed where the potentials put them, and those tagged 2 moved as one body. The undoped stacks' and crystalline oxides' values were calculated beforehand in the DFT code, with the same PAW files. A threshold shift is the vacuum step of a blank, which is the same stack with a layer of HfO₂, less this stack's. The blank's layer has as many cations as this one. What HSE06 adds to the blank is taken from a blank with eight. No cell was tested for whether bonds still join the silica to the hafnia.", "check_against_measurements": "At this dose the method failed its check. With La, Al and Y, mean shifts from the blank were 0.37 V off, where predicting no shift gives 0.29, though the three came out in the measured order. From the stack with no layer, which wasn't the check's zero, they were 0.20 V off. The measured values were interpolated or scaled from other doses, and the other elements and quantities are unchecked at this one. Measured with Al alone, in other stacks: +40 mV for each 10¹⁴/cm² (Suarez-Segovia et al., IEEE Electron Device Letters), and +0.12 V for 0.56 nm of its oxide (Zheng et al., IEEE Transactions on Electron Devices, 2022). Measured with Ta alone, in other stacks: about +0.1 V from a cap of unknown dose (Sato et al., VLSI Symposium 2008).", "limits": "There is no silicon channel, gate metal or fixed charge, and the layer was put at the interface by hand. The potentials have no explicit long-range electrostatics. PET-MAD's energies favour large dipoles more than r²SCAN's do, so it probably exaggerates differences between layers. The slab's free faces can set its gap. The melt's height is fixed by an assumed volume for each oxide, which the added thickness mostly repeats.", "note": "This is one small glass. Its step scatters from glass to glass by 0.6 to 1.2 V, depending on the layer, so only the mean of many is a prediction. A state's shares are as the DFT code divides it among the atoms, and another division would give other shares.", "zero_of_the_shifts": "The blank only adds HfO₂ to HfO₂, which should shift nothing, yet its vacuum step lies 0.41 ± 0.05 V from that of the stack with no layer, for an unknown cause. So the zero of these shifts is unsure by about that much, and those from the blank were mostly more negative than the measured ones.", "threshold_shift_of_all_cells_V": {"mean": 0.024, "standard_error": 0.073, "cells": 128, "mean_from_the_stack_with_no_layer": 0.434}, "r2SCAN": {"vacuum_step_hafnia_less_silica_eV": -1.698, "slab_gap_eV": 3.675, "highest_filled_state_shares": {"Si": 0.02, "O": 0.96, "Hf": 0.01, "Ta": 0.01, "Al": 0.01}, "lowest_empty_state_shares": {"Si": 0.0, "O": 0.34, "Hf": 0.08, "Ta": 0.57, "Al": 0.01}, "threshold_shift_V": -0.273, "largest_force_left_eV_per_angstrom": 0.095, "dopants": {"Al": {"effective_coordination_number": 4.21, "oxygen_bond_angstrom": 1.808, "share_of_its_oxygens_on_Si": 0.23, "share_of_its_oxygens_on_Hf": 0.68}, "Ta": {"effective_coordination_number": 4.95, "oxygen_bond_angstrom": 1.947, "share_of_its_oxygens_on_Si": 0.11, "share_of_its_oxygens_on_Hf": 0.67}}, "Si_O_Si_bridges": 43, "oxygens_on_one_Si": 11, "O_O_bonds": 0}, "structure_from_the_learned_potentials": {"cell_angstrom": [10.5, 10.5, 30.0], "elements": "Si O Si O O Si Si O Si O O O O Si O Si O O O O Si O Si O O Si Si Si O O O O Si O O Si O O O Si O O O Si O Si O O O O O O O Si Si O O O O O O O Si Si Si O Si O O Si O O O Hf O O O Hf Hf O Hf O O O O O O O O O O Hf O O O Hf O O O Hf O O O O O Hf O O O Hf O Hf O Hf Hf O Hf O O O O O Hf Hf O Hf Hf O O O Hf O Hf Hf O O Hf O O O Hf O Hf Hf O O O Ta O O O Al O O O O Al O O O Ta O Ta O Al O O Al Al O O Al Ta Ta O O Ta O O O", "tags": "000011000110111111111010000111101010110101001101010011001110000000001100122111212212122122211111112122112221221221221211122211112212211221222111111111111111111111111111111111111111", "positions_angstrom": [[4.75, 7.036, 8.434], [2.42, 5.132, 5.688], [0.911, 1.338, 5.953], [9.968, 1.146, 5.184], [8.091, 0.386, 11.684], [7.223, 5.563, 9.077], [4.015, 5.354, 6.066], [6.361, 6.863, 8.644], [9.177, 10.267, 5.617], [10.064, 7.294, 9.241], [5.485, 1.004, 11.574], [8.077, 5.046, 7.787], [10.351, 0.35, 12.728], [4.133, 0.799, 10.724], [6.163, 4.578, 9.839], [9.855, 6.012, 10.24], [2.732, 4.384, 10.185], [8.272, 5.82, 10.268], [4.482, 0.864, 9.143], [1.829, 8.839, 9.518], [1.658, 4.838, 9.09], [4.184, 5.686, 7.675], [3.023, 8.464, 10.578], [8.884, 2.545, 7.899], [4.571, 6.675, 5.278], [6.017, 2.934, 6.041], [1.333, 4.062, 6.282], [6.979, 1.359, 11.104], [10.468, 6.291, 11.693], [6.736, 5.199, 12.482], [3.644, 9.831, 11.099], [9.097, 10.41, 7.257], [9.358, 4.892, 15.925], [2.568, 8.235, 5.297], [3.02, 1.894, 11.096], [8.727, 3.839, 6.926], [9.928, 8.991, 11.132], [7.058, 1.205, 9.489], [7.56, 3.459, 5.836], [6.852, 5.279, 14.076], [10.188, 4.301, 6.289], [7.209, 2.886, 11.552], [1.618, 2.688, 5.447], [0.97, 7.788, 8.65], [1.867, 6.406, 8.71], [9.624, 0.046, 11.246], [4.386, 8.223, 7.374], [10.295, 3.686, 16.724], [6.209, 0.022, 7.293], [9.854, 0.774, 9.761], [0.701, 8.116, 7.115], [10.209, 9.089, 5.097], [0.123, 4.712, 9.619], [3.108, 3.477, 11.464], [6.171, 10.5, 5.663], [0.667, 1.459, 7.553], [6.418, 6.813, 14.499], [4.662, 3.789, 11.831], [4.089, 7.461, 9.878], [5.818, 1.536, 5.202], [7.659, 10.104, 5.087], [1.819, 3.884, 7.803], [4.148, 8.184, 5.751], [5.887, 1.155, 8.403], [1.2, 8.951, 5.811], [4.926, 4.071, 5.649], [9.696, 1.158, 8.143], [5.078, 9.391, 5.162], [8.355, 4.937, 14.569], [6.181, 4.134, 11.404], [1.77, 10.483, 5.823], [5.759, 2.565, 7.612], [4.589, 4.488, 17.1], [4.273, 2.569, 24.489], [0.272, 9.573, 22.9], [9.533, 4.124, 20.875], [6.615, 2.716, 18.705], [2.772, 7.98, 19.601], [6.938, 7.819, 23.386], [3.421, 6.191, 20.517], [4.275, 6.068, 24.487], [3.129, 0.82, 24.91], [1.815, 2.694, 19.171], [5.572, 7.818, 24.858], [3.279, 9.857, 17.284], [0.274, 6.071, 22.9], [5.523, 9.572, 22.902], [9.978, 6.259, 16.846], [0.32, 4.319, 24.855], [8.049, 2.569, 23.097], [8.051, 6.07, 23.095], [10.071, 1.774, 17.318], [7.726, 8.508, 18.44], [9.783, 6.792, 19.675], [4.986, 4.525, 19.718], [5.464, 6.308, 20.689], [5.732, 9.744, 16.668], [6.984, 0.909, 21.23], [8.379, 4.32, 24.908], [8.664, 5.783, 20.876], [5.52, 2.571, 22.901], [3.131, 7.82, 24.909], [9.468, 9.535, 20.194], [1.982, 5.13, 18.601], [0.269, 2.568, 22.897], [9.524, 2.568, 24.485], [3.128, 4.32, 24.913], [8.23, 9.343, 14.253], [5.57, 4.318, 24.858], [9.527, 9.569, 24.488], [4.975, 7.851, 19.375], [9.524, 6.068, 24.485], [0.322, 0.821, 24.857], [6.42, 4.846, 17.953], [1.688, 4.32, 23.384], [2.801, 9.57, 23.098], [9.67, 7.886, 18.061], [5.523, 6.069, 22.901], [1.141, 0.756, 21.191], [7.055, 7.752, 21.262], [1.821, 4.114, 21.277], [8.381, 0.822, 24.912], [4.275, 9.57, 24.487], [6.938, 0.82, 23.387], [5.489, 4.534, 14.747], [7.512, 9.572, 20.355], [4.447, 6.274, 15.583], [6.829, 4.404, 21.351], [2.798, 2.57, 23.099], [2.802, 6.069, 23.098], [5.952, 2.623, 20.69], [5.571, 0.821, 24.859], [1.687, 0.819, 23.383], [1.482, 5.403, 16.721], [4.301, 1.844, 17.524], [8.05, 9.57, 23.104], [1.689, 7.82, 23.384], [4.025, 2.311, 20.226], [8.38, 7.817, 24.912], [0.322, 7.821, 24.856], [6.937, 4.32, 23.384], [7.142, 5.928, 19.448], [2.953, 0.953, 18.822], [0.317, 2.599, 20.664], [3.153, 9.863, 19.913], [6.153, 2.195, 15.895], [6.277, 8.488, 12.14], [6.393, 8.728, 13.834], [2.26, 7.966, 11.967], [2.848, 6.809, 16.674], [5.776, 6.8, 17.082], [1.506, 9.496, 16.874], [2.236, 9.455, 15.079], [6.161, 10.434, 19.033], [2.127, 3.79, 12.673], [2.72, 4.15, 15.493], [1.82, 4.796, 13.989], [8.0, 4.656, 16.922], [4.325, 8.239, 14.61], [1.208, 0.622, 17.673], [4.423, 2.958, 15.881], [10.142, 1.0, 15.374], [3.004, 4.199, 19.852], [8.228, 0.88, 17.244], [5.985, 8.396, 17.942], [3.562, 1.426, 15.078], [0.349, 5.146, 14.904], [0.464, 9.617, 21.108], [2.38, 8.026, 13.888], [0.531, 8.298, 13.744], [1.504, 8.166, 21.151], [0.394, 7.909, 12.034], [4.093, 10.116, 15.477], [9.995, 9.933, 14.422], [2.754, 6.309, 14.082], [5.476, 10.375, 14.154], [6.463, 1.117, 17.541], [10.322, 9.067, 16.317], [1.212, 8.33, 18.297], [9.682, 1.906, 19.254]]}, "structure_after_r2SCAN": {"cell_angstrom": [10.5, 10.5, 30.0], "elements": "Si O Si O O Si Si O Si O O O O Si O Si O O O O Si O Si O O Si Si Si O O O O Si O O Si O O O Si O O O Si O Si O O O O O O O Si Si O O O O O O O Si Si Si O Si O O Si O O O Hf O O O Hf Hf O Hf O O O O O O O O O O Hf O O O Hf O O O Hf O O O O O Hf O O O Hf O Hf O Hf Hf O Hf O O O O O Hf Hf O Hf Hf O O O Hf O Hf Hf O O Hf O O O Hf O Hf Hf O O O Ta O O O Al O O O O Al O O O Ta O Ta O Al O O Al Al O O Al Ta Ta O O Ta O O O", "tags": "000011000110111111111010000111101010110101001101010011001110000000001100122111212212122122211111112122112221221221221211122211112212211221222111111111111111111111111111111111111111", "positions_angstrom": [[4.75, 7.036, 8.434], [2.42, 5.132, 5.688], [0.911, 1.338, 5.953], [9.968, 1.146, 5.184], [8.133, 0.502, 11.701], [7.241, 5.576, 9.07], [4.015, 5.354, 6.066], [6.361, 6.863, 8.644], [9.177, 10.267, 5.617], [10.082, 7.327, 9.291], [5.507, 1.079, 11.549], [8.077, 5.046, 7.787], [10.455, 0.52, 12.636], [4.147, 0.858, 10.724], [6.175, 4.59, 9.811], [9.876, 6.043, 10.287], [2.782, 4.397, 10.152], [8.294, 5.837, 10.257], [4.47, 0.917, 9.141], [1.84, 8.873, 9.471], [1.675, 4.846, 9.088], [4.184, 5.686, 7.675], [3.027, 8.523, 10.539], [8.884, 2.545, 7.899], [4.571, 6.675, 5.278], [6.017, 2.934, 6.041], [1.333, 4.062, 6.282], [7.003, 1.434, 11.091], [10.464, 6.369, 11.744], [6.762, 5.346, 12.378], [3.673, 9.876, 11.075], [9.097, 10.41, 7.257], [9.452, 5.262, 15.791], [2.568, 8.235, 5.297], [3.045, 1.946, 11.165], [8.727, 3.839, 6.926], [9.906, 9.058, 11.191], [7.066, 1.23, 9.484], [7.56, 3.459, 5.836], [6.923, 5.529, 13.954], [10.188, 4.301, 6.289], [7.231, 2.962, 11.553], [1.618, 2.688, 5.447], [0.97, 7.788, 8.65], [1.868, 6.414, 8.702], [9.646, 0.126, 11.235], [4.386, 8.223, 7.374], [10.343, 4.04, 16.6], [6.209, 0.022, 7.293], [9.874, 0.802, 9.747], [0.701, 8.116, 7.115], [10.209, 9.089, 5.097], [0.159, 4.745, 9.681], [3.145, 3.545, 11.471], [6.171, 10.5, 5.663], [0.667, 1.459, 7.553], [6.485, 7.059, 14.372], [4.694, 3.865, 11.847], [4.087, 7.483, 9.876], [5.818, 1.536, 5.202], [7.659, 10.104, 5.087], [1.819, 3.884, 7.803], [4.148, 8.184, 5.751], [5.887, 1.155, 8.403], [1.2, 8.951, 5.811], [4.926, 4.071, 5.649], [9.696, 1.158, 8.143], [5.078, 9.391, 5.162], [8.437, 5.229, 14.438], [6.202, 4.201, 11.383], [1.77, 10.483, 5.823], [5.759, 2.565, 7.612], [4.735, 4.855, 16.971], [4.322, 3.082, 24.382], [0.322, 10.086, 22.793], [9.617, 4.585, 20.735], [6.725, 3.149, 18.604], [2.877, 8.457, 19.529], [6.988, 8.332, 23.279], [3.532, 6.651, 20.423], [4.324, 6.581, 24.38], [3.179, 1.333, 24.803], [1.937, 3.129, 19.053], [5.621, 8.33, 24.751], [3.406, 10.23, 17.188], [0.324, 6.584, 22.793], [5.572, 10.084, 22.795], [10.083, 6.645, 16.731], [0.369, 4.832, 24.748], [8.098, 3.082, 22.99], [8.1, 6.582, 22.988], [10.187, 2.135, 17.174], [7.833, 8.932, 18.336], [9.912, 7.227, 19.586], [5.087, 4.995, 19.6], [5.569, 6.775, 20.581], [5.842, 10.122, 16.566], [7.062, 1.398, 21.117], [8.428, 4.832, 24.801], [8.777, 6.251, 20.787], [5.569, 3.083, 22.794], [3.18, 8.333, 24.802], [9.554, 9.992, 20.103], [2.086, 5.554, 18.48], [0.319, 3.081, 22.79], [9.573, 3.081, 24.378], [3.177, 4.833, 24.806], [8.338, 9.558, 14.226], [5.619, 4.831, 24.75], [9.576, 10.081, 24.381], [5.074, 8.299, 19.243], [9.573, 6.581, 24.378], [0.372, 1.333, 24.75], [6.54, 5.28, 17.864], [1.737, 4.832, 23.277], [2.85, 10.083, 22.991], [9.767, 8.287, 17.96], [5.572, 6.582, 22.794], [1.217, 1.244, 21.098], [7.127, 8.245, 21.153], [1.91, 4.602, 21.158], [8.43, 1.334, 24.805], [4.324, 10.082, 24.38], [6.987, 1.332, 23.28], [5.556, 4.796, 14.625], [7.598, 10.046, 20.24], [4.536, 6.558, 15.499], [6.906, 4.904, 21.246], [2.847, 3.083, 22.992], [2.851, 6.581, 22.991], [6.052, 3.111, 20.582], [5.62, 1.334, 24.752], [1.736, 1.332, 23.276], [1.559, 5.794, 16.616], [4.434, 2.24, 17.419], [8.099, 10.083, 22.997], [1.738, 8.332, 23.277], [4.133, 2.784, 20.112], [8.43, 8.329, 24.805], [0.371, 8.334, 24.749], [6.986, 4.832, 23.277], [7.266, 6.386, 19.336], [3.075, 1.395, 18.714], [0.416, 3.069, 20.522], [3.256, 10.338, 19.842], [6.269, 2.517, 15.752], [6.412, 8.738, 12.048], [6.497, 8.985, 13.737], [2.251, 8.072, 11.932], [2.926, 7.189, 16.53], [5.862, 7.196, 16.97], [1.643, 9.874, 16.796], [2.346, 9.772, 14.983], [6.248, 10.868, 18.922], [2.179, 3.955, 12.67], [2.794, 4.473, 15.454], [1.908, 5.053, 13.918], [8.091, 5.107, 16.799], [4.417, 8.54, 14.509], [1.343, 1.021, 17.562], [4.542, 3.298, 15.751], [10.238, 1.292, 15.253], [3.107, 4.65, 19.747], [8.343, 1.271, 17.171], [6.102, 8.791, 17.821], [3.695, 1.752, 14.969], [0.431, 5.488, 14.791], [0.547, 10.105, 21.007], [2.471, 8.284, 13.842], [0.616, 8.499, 13.755], [1.591, 8.658, 21.067], [0.402, 7.991, 12.074], [4.214, 10.431, 15.363], [10.094, 10.186, 14.358], [2.874, 6.557, 13.998], [5.607, 10.646, 14.047], [6.576, 1.54, 17.441], [10.457, 9.428, 16.266], [1.329, 8.742, 18.231], [9.826, 2.333, 19.115]]}, "run_times": ["melt and quench of 2 cells with the learned potential PET-MAD, 64 runs (180 atoms): 3,320 to 6,117 s each on 4 vCPUs (AMD EPYC, Intel Xeon).", "r²SCAN relaxation, 128 runs (180 atoms): 128 to 906 s each on 16 vCPUs (AMD EPYC, Intel Xeon).", "HSE06 single point, 4 runs (180 atoms): 454 to 671 s each on 16 vCPUs (AMD EPYC)."]}